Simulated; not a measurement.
{"formula": "YNbO4", "space_group": "I4_1/a", "property": "surface energy and band edges", "of": {"face": "(1 0 1)", "termination": "YO, with O at 0.46 Å, O at 0.79 Å, Nb at 1.21 Å, O at 1.63 Å, O at 1.98 Å, Nb at 2.39 Å, O at 2.81 Å, O at 3.14 Å, YO at 3.60 Å and O at 4.66 Å beneath it as cut"}, "method": {"name": "r²SCAN on a slab, with HSE06 for the band edges that are marked so", "program": "dft", "known_error": "In our tests on ten faces, ionisation energies were on average 0.4 eV off in HSE06 and 0.8 in r²SCAN, and up to 1.1 and 1.7 too low (MgO), and seven faces' affinities 0.3 and 0.4 eV off on average, and up to 0.9 and 1.2; the surface energy is untested."}, "notes": ["The cut breaks 19.0 Y–O (2.34 to 2.37 Å) bonds per nm², for the two new faces together.", "The slab is bare and stoichiometric. A learned potential (PET-OMat) chose its cut and starting positions, from which r²SCAN relaxed it, with its middle held. A reconstruction may have been missed.", "The remaining notes are on the crystal's structure and ground state.", "A measured crystal that otherwise matches it is reported with a distortion to a lower symmetry, which the calculated one lacks.", "In a wide-gap oxide of Ti, V, Nb, Ta, Mo or W, the gap in r²SCAN is typically 0 to 15% below the measured edge of absorption, by our tests."], "caution": "Some of these results are doubtful; see the notes after them.", "values": {"surface_energy_J_per_m2": 1.24, "ionisation_energy_eV": 5.81, "electron_affinity_eV": 1.45, "ionisation_energy_hse06_eV": 6.51, "electron_affinity_hse06_eV": 1.05, "gap_at_face_eV": 4.36, "tensile_surface_stress_averaged_over_directions_N_per_m": 1.8, "outer_atoms_move_out_from_slab_middle_A": {"Y": -0.28, "O": 0.1}}, "structure": {"origin_choice": 2, "cell": {"a": 5.198, "c": 10.983}, "sites": [["Y", "4a", 0, 0.25, 0.125], ["Nb", "4b", 0, 0.25, 0.625], ["O", "16f", 0.1774, 0, 0.2853]], "relaxed_in": "r²SCAN", "starting_structure": "a calculated one from the Materials Project", "slab": {"atoms": 60, "thickness_A": 23.5, "surface_cell": {"a": 5.2, "b": 6.61, "gamma": 113.2}}}, "ground_state": {"method": "r²SCAN", "program": "dft", "energy_above_hull_meV_per_atom": 0, "magnetic_order": "none"}, "notes_on_the_results": {"notes": ["The surface stress isn't converged with thickness: a thinner slab gives 2.1 N/m."]}, "run_times": {"this_property": ["The learned potential PET-OMat, first guess at the structure, which DFT may not use (12 atoms): 12 s on 4 vCPUs (AMD EPYC).", "The learned potential PET-OMat, screening and relaxations of candidate slabs, 3 runs (at most 128 atoms): from 79 s (1 face) to 7.8 min (13 faces) on 16 vCPUs (AMD EPYC), summing to 12 min.", "r²SCAN relaxation in a fixed cell, 6 runs (cell with vacuum): from 13 s (24 atoms, 16 k-points, 5 steps) to 37 s (72 atoms, 9 k-points, 7 steps) on 16 vCPUs (AMD EPYC), summing to 2.3 min.", "r²SCAN single point, 6 runs: from 9 s (12 atoms, 80 k-points) to 20 s (24 atoms, 16 k-points, cell with vacuum) on 4 vCPUs (AMD EPYC), summing to 70 s.", "r²SCAN single point, 6 runs (cell with vacuum): from 11 s (36 atoms, 16 k-points) to 24 s (72 atoms, 12 k-points) on 16 vCPUs (AMD EPYC), summing to 93 s.", "r²SCAN single point with band energies, 3 runs (cell with vacuum): from 25 s (36 atoms, 16 k-points, bands at 38 k-points) to 53 s (72 atoms, 12 k-points, bands at 20 k-points) on 16 vCPUs (AMD EPYC), summing to 1.9 min.", "r²SCAN single point with band energies, 2 runs (12 atoms, bands at 1 k-point): 6 s (32 k-points) and 6 s (4×4×4 k-mesh) on 4 vCPUs (Intel Xeon).", "HSE06 single point with band energies (12 atoms, 32 k-points, bands at 3 k-points): 10 s on 16 vCPUs (AMD EPYC).", "HSE06 single point, 3 runs (cell with vacuum): from 1.9 min (24 atoms, 9 k-points) to 7.1 min (48 atoms, 4 k-points) on 16 vCPUs (AMD EPYC), summing to 14 min.", "Together these used 8.5 vCPU-hours.", "These runs were for 3 cuts of its faces together."]}}